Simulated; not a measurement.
{"formula": "MgTaCoIr", "space_group": "F-43m", "property": "magnetic ground state among collinear orders", "method": {"name": "r²SCAN", "program": "our DFT code", "known_error": "On metals of V to Ni other than oxides and halides in our tests, it told rightly whether a magnet has a net moment or is an antiferromagnet in 82 of 96, made strong magnets' net moments 14% too large on average, and gave moments to 13 of 22 that have no magnetic order. Its competing phases and elements may have used any of our builds. Put on one zero, their energies agreed within 0.13 meV per atom in nine of ten, but about one magnetic run in fifty ended in another state."}, "notes": ["The moments are spins alone, and a site's is that within a sphere whose radius is about 0.4 of its atom's shortest bond.", "The values with spin–orbit coupling rest on a further run, with no atom moved and the spins started along c. All the others leave it out.", "Plain r²SCAN's moments in the antiferromagnetic metals that we tested were about right where the measured ones are large, but 1 to 2 μB too high where those are about 2 μB or less. Plain r²SCAN also gives moments, small or large, to many metals that have no magnetic order."], "caution": "Some of these results are doubtful; see the notes after them.", "values": {"magnetic_order": "antiferromagnetic", "kind_of_order_is_decided_in_this_method": true, "net_moment_μB_per_formula_unit": 0.0, "site_moments_μB": {"Co": [1.51, -1.51], "Ir": [0.09, -0.09]}, "with_spin_orbit": {"sizes_of_spin_moments_μB": {"Co": 1.51}}, "without_it_on_the_same_k_points": {"sizes_of_spin_moments_μB": {"Co": 1.51}}, "list_of_orders": [{"order": "the ground state's order (spins opposed in 2/3 of the Co–Co pairs at 4.37 Å and none at 6.18 Å)", "energy_meV_per_magnetic_atom": -24}, {"order": "parallel spins", "energy_meV_per_magnetic_atom": 0}, {"order": "spins opposed in 2/3 of the Co–Co pairs at 4.37 Å and 1/3 at 6.18 Å", "energy_meV_per_magnetic_atom": 48}, {"order": "spins opposed in half of the Co–Co pairs at 4.37 Å and all at 6.18 Å", "energy_meV_per_magnetic_atom": 228}]}, "structure": {"cell": {"a": 6.178}, "sites": [["Mg", "4a", 0, 0, 0], ["Ta", "4b", 0.5, 0.5, 0.5], ["Co", "4c", 0.25, 0.25, 0.25], ["Ir", "4d", 0.75, 0.75, 0.75]], "relaxed_in": "r²SCAN", "starting_structure": "a calculated one from the Alexandria database"}, "ground_state": {"method": "r²SCAN", "program": "our DFT code", "energy_above_hull_meV_per_atom": 0}, "repeats": [{"of": "relaxation and ground state", "report": ["VASP relaxed MgTaCoIr again in r²SCAN, from our DFT code's structure but with its own starting spins, with VASP's own PAW files and energies of the elements. Our DFT code's values are in brackets.", "It has space group F-43m, with a = 6.174 Å (6.178 Å).", "Formation energy: −0.462 eV per atom (−0.453).", "Volume: 14.71 Å³ per atom (14.74).", "Gap: 0.00 eV (0.00).", "Net moment: 0.00 μB per formula unit (0.00).", "Largest site moment: 1.51 μB (1.51).", "Magnetism: antiferromagnetic, with no net moment. Spins are opposed in 2/3 of the Co–Co pairs at 4.37 Å and in none at 6.17 Å. The spins form alternating (100) layers, 3.1 Å apart. The moments within atomic spheres, whose radii are about 0.4 of each atom's shortest bond and so grow with it, are Co ±1.51, Ir ±0.09 μB.", "This is the lowest state found from five collinear starts. On the structure relaxed from parallel spins, rougher runs with fewer k-points give the states these energies in meV per Co, by the share of Co–Co pairs that are opposed: this order (2/3 at 4.36 Å and none at 6.17 Å), −24; parallel, 0; 2/3 at 4.36 Å and 1/3 at 6.17 Å, +48; half at 4.36 Å and all at 6.17 Å, +229. With each relaxed and with the full k-points, this state lies 25 meV per Co below parallel spins. The list leaves out the state without moments, which lies at +450."], "run_times": {"this_calculation": ["VASP, r²SCAN single point, 7 runs (light settings): from 60 s (4 atoms, 5×5×5 k-mesh, spin-polarised) to 25 min (16 atoms, 128 k-points, spin-polarised) on 4 vCPUs (AMD EPYC), summing to 47 min.", "VASP, r²SCAN single point (8 atoms, 864 k-points, spin-polarised): 6.5 min on 16 vCPUs (Intel Xeon).", "The learned potential PET-OMat, finite-difference Hessian to precondition DFT's relaxation, 3 runs: from 9 s (4 atoms) to 9 s (8 atoms) on 4 vCPUs (AMD EPYC), summing to 27 s.", "VASP, r²SCAN relaxation (4 atoms, 7×7×7 k-mesh, spin-polarised, 2 steps): 3.7 min on 4 vCPUs (AMD EPYC).", "VASP, r²SCAN relaxation, 2 runs (spin-polarised, 2 steps): 3.9 min (4 atoms, 12×12×12 k-mesh) and 9.7 min (8 atoms, 864 k-points) on 16 vCPUs (AMD EPYC).", "VASP, r²SCAN single point with band energies (8 atoms, 864 k-points, bands at 100 k-points, spin-polarised): 9.7 min on 16 vCPUs (Intel Xeon).", "Together these used 11 vCPU-hours."]}}], "notes_on_the_results": {"notes": ["By their coarse meshes of k-points, the list's energies can be several meV off.", "Spins are opposed in 2/3 of the Co–Co pairs at 4.37 Å and in none at 6.18 Å. The spins form alternating (100) layers, 3.1 Å apart.", "This is the lowest state found from five collinear starts. The list's distances and energies, per Co, are from rougher runs with fewer k-points, on the structure relaxed from parallel spins. With the two compared states relaxed and with the full k-points, this state lies 27 meV per Co below parallel spins. The list leaves out the state without moments, which lies at +432."]}}